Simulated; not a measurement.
{"step": "RuHOF3* + H* → RuOF3* + H2*", "face": "Ru(0001)", "about": "Part of a network of reactions for the thermal atomic layer deposition of Ru on itself. The slab was cut from the crystal at rev-vdW-DF2's lattice (a = 2.711, c = 4.276 Å), and is 6.4 Å thick, with its lowest 50% of atoms held. In rev-vdW-DF2's tests of this slab with Cl, CO and an adatom, a finer k-mesh than the energies' moved an energy of adsorption by up to 0.01 eV (0.5%), a wider cell (where the site was the same) by 0.01 eV (0.6%), and more held layers by 0.07 eV (3.3%), where the percentages are of those energies' mean size.", "method": "Plane-wave PAW DFT in our DFT code. rev-vdW-DF2 made the structures and vibrations, from starts that learned potentials proposed, and r²SCAN+rVV10, optB88-vdW and RPBE are single points on those structures. optB88-vdW is close kin to rev-vdW-DF2, so their agreement shows little, and RPBE has no dispersion, so it binds large fragments too weakly. A star marks what is adsorbed. Each fragment is alone in its cell on a clean face, where a film that grows is crowded and rough. Energies are electronic, with no zero-point energy unless they say so. The slab is Ru64, with its lowest 32 atoms held, in a cell of 1.02 nm² by 22.5 Å, with a dipole correction. Its k-mesh is 2×2 shifted for structures and 3×3 shifted for energies, which are extrapolated from a Gaussian smearing of 0.2 eV. Each energy had a search for lower electronic states. rev-vdW-DF2's also tested for a magnet, and the other methods have spin only where it found one. Wavenumbers are with the slab held still, so by the reduced mass the stretch of a bond to one of its atoms is too low, by up to about half where that atom is much the lighter. Reactants and products are each at their lowest found, and apart, from runs that aren't among those timed here. For a metal complex that any cycle doses, a whole silane, H2, O2, O3 and N2O, that is only among the forms in which it lands from the gas. Atoms count as bonded within 1.22 times the sum of their covalent radii plus 0.1 Å, and hollows of different stacking aren't told apart.", "search": "The learned potential PET-MAD began 36 scans and 80 guesses with the bonds half made, and refined the lowest, which it also tried at 24 other places. Another learned potential climbed from 32 copies of the lowest tops. DFT tried 2 of the lowest paths, and a lower one may exist. Moves between sites and conformers are taken to be faster than the step. One calculator jumped between all these structures, which is the likely cause of any warning on its trajectory's energy.", "known_errors": ["Against 15 barriers of small molecules on Ru, Rh, Ir and NiAl, derived from measurements (three are those of functionals that match molecular beams, one of them RPBE), the mean absolute error was 0.41 eV (46% of the mean size) in rev-vdW-DF2, 0.50 (55%) in r²SCAN+rVV10, 0.35 (39%) in optB88-vdW and 0.16 (18%) in RPBE. On average rev-vdW-DF2 put the 7 from the gas 0.56 eV (77%) too low, the 5 splittings on the surface 0.29 eV (31%) too low and the 3 recombinations 0.28 eV (22%) too high. In rev-vdW-DF2, 29 differences between them of over 0.2 eV (0.87 on average) were 58% off, and 86% had the right sign. So rev-vdW-DF2 missed our pass mark (0.2 eV and 25%, with differences under 50% off and 85% right in sign). RPBE met it. Trends between faces are barely tested. No measured case had a halogen, a precursor or a large ligand, or was on Mo or a silicide.", "In all 26 whole reactions that were checked against tabulated enthalpies (of metal halides, carbonyls and RuO₄), all four methods put the way from the gaseous precursor to the film too far uphill, by a mean 1.6 to 1.9 eV a molecule (47% to 57% of the mean size). Their spread doesn't show this error, and how it's shared among the steps is unknown.", "A random 162 steps were searched again on PET-MAD alone, about three times as hard and from another seed. In rev-vdW-DF2 its top was over 0.1 eV lower (about 14% of a typical barrier) in 24, and that much higher in 11. Only 10 of the lower ones were converged saddles that lead to the products, and those were at most 0.5 eV lower.", "As a test of the program alone, VASP made r²SCAN+rVV10 single points on the same structures for 1099 steps of smaller fragments without spin. Its barriers differed from our DFT code's by a mean 0.004 eV (0.6% of their mean size), and by at most 0.03."], "outcome": "The top is a saddle that was converged on DFT's forces, with a negative curvature along its mode. DFT relaxations from its two sides gave the structures before and after it. Those could stop at 0.05 eV/Å, so either may be a shelf and no true minimum.", "top_above_the_reactants_eV": {"rev-vdW-DF2": 0.88, "r²SCAN+rVV10": 0.92, "optB88-vdW": 0.9, "RPBE": 0.87, "range": "0.05 eV, 6% of their mean size (0.04 eV without RPBE)"}, "reaction_energy_eV": {"rev-vdW-DF2": 0.28, "r²SCAN+rVV10": 0.23, "optB88-vdW": 0.23, "RPBE": 0.13, "range": "0.15 eV, 69% of their mean size (0.05 eV without RPBE)", "signs": "agree"}, "rates": {"about": "By transition-state theory, at kT/h over the highest in free energy of the top and the two sides, with no tunnelling, diffusion or count of equivalent paths. Where two fragments meet, a constant is per site, and is to be multiplied by both coverages. The adsorbate's atoms vibrate harmonically on a rigid slab, with imaginary modes and those under 50 cm⁻¹ raised to that, which understates the entropy of what is loosely bound.", "°C": [200, 300, 400], "forward": {"rev-vdW-DF2_zero_point_change_to_the_top_eV": -0.08, "rev-vdW-DF2_prefactor_over_the_top_at_300_°C_per_s": "8.4e+13", "log10_rate_constant_per_s": {"rev-vdW-DF2": [5.3, 6.9, 8.1], "r²SCAN+rVV10": [4.9, 6.6, 7.8], "optB88-vdW": [5.1, 6.7, 7.9], "RPBE": [5.5, 7.1, 8.2], "range": [0.6, 0.5, 0.4], "range_without_RPBE": [0.4, 0.3, 0.3]}}, "backward": {"rev-vdW-DF2_zero_point_change_to_the_top_eV": -0.1, "rev-vdW-DF2_prefactor_over_the_top_at_300_°C_per_s": "1.1e+13", "log10_rate_constant_per_s": {"rev-vdW-DF2": [7.6, 8.6, 9.3], "r²SCAN+rVV10": [6.6, 7.8, 8.7], "optB88-vdW": [6.8, 8.0, 8.8], "RPBE": [6.2, 7.4, 8.3], "range": [1.4, 1.2, 1.0], "range_without_RPBE": [1.0, 0.8, 0.6]}}}, "in_rev-vdW-DF2": {"apart": {"RuHOF3*": "Ru to 3 Ru; F to 1 Ru (×2); H to 1 Ru; O to 2 Ru", "H*": "H to 3 Ru", "RuOF3*": "Ru to 2 Ru; F to 1 Ru (×2); O to 1 Ru", "H2*": "H to 1 Ru (×2)"}, "along_the_path": {"before": {"eV_against_the_top_on_the_structures_mesh": -0.58, "parting_Ru1–H5_Å": 1.74, "forming_H5–H7_Å": 2.79, "bonded": "Ru to 3 Ru; F to 1 Ru (×2); H to 1 Ru; O to 2 Ru; H to 3 Ru"}, "top": {"eV_against_the_top_on_the_structures_mesh": 0.0, "parting_Ru1–H5_Å": 2.98, "forming_H5–H7_Å": 1.15, "bonded": "Ru to 3 Ru; F to 1 Ru (×2); H to 1 Ru (×2); O to 2 Ru"}, "after": {"eV_against_the_top_on_the_structures_mesh": -0.65, "parting_Ru1–H5_Å": 3.49, "forming_H5–H7_Å": 0.9, "bonded": "Ru to 3 Ru; F to 3 Ru; F to 1 Ru; H to 1 Ru (×2); O to 2 Ru"}}, "at_the_top": {"bonds_to_the_slab_Å": {"Ru1–Ru(s)": [2.4, 2.59, 2.59], "F2–Ru(s)": [2.1], "F4–Ru(s)": [2.1], "H5–Ru(s)": [1.67], "O6–Ru(s)": [2.03, 2.06], "H7–Ru(s)": [1.69]}, "own_bonds_Å": {"Ru1–F2": 2.09, "Ru1–F3": 1.89, "Ru1–F4": 2.07, "Ru1–O6": 2.02}, "bader_charge_e": -1.52, "bader_charges_e": {"Ru1": 1.19, "F2": -0.59, "F3": -0.55, "F4": -0.61, "H5": -0.06, "O6": -0.84, "H7": -0.06}, "work_function_eV": {"clean": 5.3, "with_it": 6.22}, "d_band_centre_of_the_bonded_atoms_when_clean_eV": -1.46, "largest_move_of_a_slab_atom_Å": 0.13, "wavenumbers_cm-1": "750i 57 85 92 111 138 142 164 186 227 291 297 322 352 388 412 437 486 594 1712 1838", "structure_Å": "Ru1 0.00 0.00 1.93; F2 1.96 -0.70 2.14; F3 -0.45 -0.02 3.77; F4 0.59 1.97 2.14; H5 -2.45 1.68 1.75; O6 -0.71 -1.85 1.55; H7 -3.22 2.47 1.44; Ru(s) 1.66 -0.65 0.06; Ru(s) 0.21 1.81 0.09; Ru(s) -1.25 -0.67 -0.01; Ru(s) -2.52 1.73 0.08; Ru(s) 0.21 -2.95 0.07"}}, "notes": ["Past the top further bonds part, to give RuOF2* + H2* + F*, so the path doesn't end at the equation's products, and any backward rate follows only from detailed balance."], "run_times": ["a search for a fragment's poses with the learned potential PET-MAD (70 atoms): 518 s on 16 vCPUs (Intel Xeon).", "a search for a step's saddles with the learned potential PET-MAD (71 atoms): 3,008 s on 16 vCPUs (AMD EPYC).", "rev-vdW-DF2 search for a saddle and its ends in our DFT code, with the learned potential PET-MAD choosing the steps (71 atoms): 1,874 s on 16 vCPUs (AMD EPYC).", "rev-vdW-DF2 relaxation of a slab in our DFT code (64 atoms): 29 s on 16 vCPUs (AMD EPYC).", "rev-vdW-DF2 single point on a slab in our DFT code, with a search for lower electronic states, 3 runs (64 to 71 atoms): 16 to 310 s each on 16 vCPUs (AMD EPYC).", "r²SCAN+rVV10 single point on a slab in our DFT code, with a search for lower electronic states, 2 runs (64 to 71 atoms): 130 to 156 s each on 16 vCPUs (AMD EPYC).", "optB88-vdW single point on a slab in our DFT code, with a search for lower electronic states, 2 runs (64 to 71 atoms): 32 to 105 s each on 16 vCPUs (AMD EPYC, Intel Xeon).", "RPBE single point on a slab in our DFT code, with a search for lower electronic states, 2 runs (64 to 71 atoms): 24 to 93 s each on 16 vCPUs (AMD EPYC, Intel Xeon).", "searches for saddles and their ends with a learned potential, and not DFT (71 atoms): 20 s on one shared H100.", "rev-vdW-DF2 force constants of an adsorbate by finite differences in our DFT code, 2 runs (71 atoms): 202 to 978 s each on 16 vCPUs (AMD EPYC, Intel Xeon)."]}